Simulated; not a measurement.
{"reaction": "TiCl3(NEt2) → TiHCl3 + EtN=CHMe", "what": "β-Hydride elimination from NEt2 in trichloro(diethylamido)titanium, in the gas", "ligands": {"NEt2": "diethylamido"}, "about": "Each species is calculated as one uncharged molecule in vacuum, in its lowest form found, whatever its form in a real solid, liquid or vapour. Molecules are chosen to fill series, and some have never been made.", "series": ["β-Hydride elimination from NEt2 in MCl3(NEt2), in the gas", "β-Hydride elimination from X in TiCl3X, in the gas", "β-Hydride elimination from NEt2 in Ti(NEt2)Z3, in the gas"], "method": {"program": "The DFT code, in Gaussian basis sets, with all electrons and scalar relativity (X2C).", "structures": "Shapes, conformers and spins were searched with the learned potential OrbMol-v2. The lowest few of each spin were then relaxed in PBE0-D3(BJ), which also gave the harmonic vibrations. That used x2c-TZVPPall on C and H, and the energies' basis on other atoms.", "energies": "Single points on those structures, each with a search for lower electronic states, in x2c-TZVPPall (quadruple zeta from K on) with added diffuse functions, and with no counterpoise correction. Open shells are unrestricted, and so is a singlet where that lowers it. Each species has the spin that is lowest in ωB97M-V, which is the main method. ωB97M(2) is a double hybrid.", "CCSD(T)": "On restricted Hartree–Fock orbitals, in x2c-TZVPPall, plus MP2's change on going to x2c-QZVPPall with added diffuse functions. Hf to Hg instead have cc-pwCVTZ-PP and cc-pwCVQZ-PP, with core potentials. The valence is correlated, with any shells just under it, and the rest is frozen. It isn't extrapolated to a complete basis.", "thermal_terms": "An ideal gas at 1 bar, of rigid rotors with PBE0-D3(BJ)'s unscaled harmonic vibrations. The entropy of modes under about 100 cm⁻¹ is damped by Grimme's formula. Only one conformer counts, so entropies and free energies of floppy molecules are rough. All the methods share these terms, and the spin–orbit shift.", "charges_and_bond_orders": "Intrinsic charges and spin populations come from the DFT code's own form of intrinsic atomic orbitals, and bond orders are Wiberg–Mayer indices in similar orbitals.", "spin_orbit_coupling": "Only degenerate radicals' first-order lowering is counted, from their PBE0 orbitals, or for a free atom from the DFT code's built-in PBE atom."}, "check_against_measurements": "This kind of step is unchecked, as the check had no such case. On 16 measured enthalpies of reductive elimination (of H2, CH4, SiH4 or a halogen, mostly from groups 13 and 14), ωB97M-V is off by a mean of 11 kJ/mol (3.7%), and passes the marks that were set beforehand.", "check_of_the_search": "Of 139 random reactions that were searched again, with 2.5 times the effort and other random starts, 0 of 263 species and 2 of 32 saddles came out over 4 kJ/mol lower. The largest fall in a barrier was 41 kJ/mol (13%). The reaction enthalpies moved by a mean of 0.1 kJ/mol (0.04%). That leaves out 1 whose repeat hadn't ended.", "products_less_reactants": {"enthalpy_at_298_K_kJ_per_mol": {"ωB97M-V": 208.1, "PBE0-D3(BJ)": 227.3, "r²SCAN-D4": 226.1, "ωB97M(2)": 228.3, "CCSD(T)": 227.5}, "agreement": "The 5 values agree on its sign. They span 20 kJ/mol, or 10% of ωB97M-V's.", "its_parts_kJ_per_mol": {"ωB97M-V electronic energy": 228.6, "spin–orbit shift": 0.0, "PBE0-D3(BJ) zero-point energy": -20.9, "heating to 298 K": 0.4}, "PBE0-D3(BJ)_entropy_at_298_K_J_per_mol_K": 178, "ωB97M-V_Gibbs_energy_at_1_bar_kJ_per_mol": {"298 K": 155, "500 K": 116, "700 K": 77}, "D3(BJ)_dispersion's_part_of_PBE0's_value_kJ_per_mol": 23.3}, "barrier": {"path": "One step, in the reactant's spin, in which a hydrogen moves from the ligand's β carbon to the centre, through a four-membered ring. No other mechanism was searched, and one may be faster.", "search": "It's the lowest found in 24 tries with the learned potential OrbMol-v2, refined in PBE0-D3(BJ). It was followed downhill to both sides in PBE0-D3(BJ) too.", "check_against_measurements": "This reaction counts as unchecked, as the check had too few cases like it. A check on 9 measured activation energies (of β-hydride elimination from alkyls of B, Al and Ga, and of the decay of SiH4, Si2H6 and GeH4) missed its marks, as only 5 gave a saddle in PBE0. With ωB97M-V added for such saddles, 9 of the same cases give one, and ωB97M-V is off by a mean of 10 kJ/mol (6.3%), and most on Si2H6, whose saddle lies under its products. Its changes between like molecules are 83% off, and too few are clear for a verdict.", "notes": ["In enthalpy the saddle lies below the separate products, so parting those takes more than this barrier."], "from_the_separate_reactants_to_the_saddle_without_tunnelling": {"enthalpy_at_298_K_kJ_per_mol": {"ωB97M-V": 189.3, "PBE0-D3(BJ)": 195.7, "r²SCAN-D4": 192.3, "ωB97M(2)": 201.5, "CCSD(T)": 198.5}, "agreement": "The 5 values agree on its sign. They span 12 kJ/mol, or 6% of ωB97M-V's.", "its_parts_kJ_per_mol": {"ωB97M-V electronic energy": 205.0, "spin–orbit shift": 0.0, "PBE0-D3(BJ) zero-point energy": -14.2, "heating to 298 K": -1.4}, "PBE0-D3(BJ)_entropy_at_298_K_J_per_mol_K": -13, "ωB97M-V_Gibbs_energy_at_1_bar_kJ_per_mol": {"298 K": 193, "500 K": 194, "700 K": 195}, "D3(BJ)_dispersion's_part_of_PBE0's_value_kJ_per_mol": 0.6}, "saddle_in_PBE0-D3(BJ)": {"imaginary_wavenumber_cm⁻¹": 194, "breaking": [{"bond": "C–H", "length_Å": 1.921, "order": 0.17}, {"bond": "Ti–N", "length_Å": 2.182, "order": 0.42}], "forming": [{"bond": "Ti–H", "length_Å": 1.703, "order": 0.68}], "moving_hydrogen's_intrinsic_charge_e": -0.17, "centre's_intrinsic_charge_e": 1.17, "atoms_Å": "Ti 0.000 0.000 0.000; Cl -1.236 -0.640 1.712; Cl -0.848 0.189 -2.030; Cl 0.259 2.143 0.503; C 3.112 -2.134 0.053; C 1.685 -1.834 0.357; N 0.658 -2.041 -0.406; C 0.862 -2.572 -1.749; C -0.385 -3.286 -2.224; H 3.374 -1.903 -0.977; H 3.764 -1.581 0.726; H 3.286 -3.203 0.218; H 1.686 0.083 0.223; H 1.460 -1.618 1.403; H 1.707 -3.267 -1.739; H 1.119 -1.760 -2.438; H -0.631 -4.112 -1.555; H -1.233 -2.604 -2.256; H -0.227 -3.688 -3.226"}}, "rates": {"method": "Transition-state theory for this one path, with no tunnelling or recrossing. It's capped where the step or its reverse would outrun the collisions of hard spheres 5 Å across. It's the forward rate alone, in the high-pressure limit, so a small molecule at a reactor's pressure can be far slower, and a surface far faster. The rates aren't checked against measurements, and an error of 10 kJ/mol changes one 8-fold at 300 °C. The methods share their entropies, whose error can be tenfold too, and isn't in the spread.", "200 °C": {"log10_of_the_rate_per_s": {"ωB97M-V": -8.4, "PBE0-D3(BJ)": -9.1, "r²SCAN-D4": -8.8, "ωB97M(2)": -9.8, "CCSD(T)": -9.4}, "spread_across_methods_in_powers_of_ten": 1.3, "in_ωB97M-V": {"set_by": "the saddle", "ΔH_kJ_per_mol": 189, "log10_of_the_prefactor_of_exp(−ΔH/RT)_per_s": 12.4}}, "300 °C": {"log10_of_the_rate_per_s": {"ωB97M-V": -4.6, "PBE0-D3(BJ)": -5.2, "r²SCAN-D4": -4.9, "ωB97M(2)": -5.7, "CCSD(T)": -5.5}, "spread_across_methods_in_powers_of_ten": 1.1, "in_ωB97M-V": {"set_by": "the saddle", "ΔH_kJ_per_mol": 189, "log10_of_the_prefactor_of_exp(−ΔH/RT)_per_s": 12.6}}, "400 °C": {"log10_of_the_rate_per_s": {"ωB97M-V": -2.0, "PBE0-D3(BJ)": -2.4, "r²SCAN-D4": -2.2, "ωB97M(2)": -2.9, "CCSD(T)": -2.7}, "spread_across_methods_in_powers_of_ten": 0.9, "in_ωB97M-V": {"set_by": "the saddle", "ΔH_kJ_per_mol": 189, "log10_of_the_prefactor_of_exp(−ΔH/RT)_per_s": 12.7}}}, "species": [{"species": "TiCl3(NEt2)", "name": "trichloro(diethylamido)titanium", "formula": "C4H10Cl3NTi", "spin": "singlet", "starts_relaxed": {"by the learned potential": 32, "by DFT, until clearly higher": 3}, "in_PBE0-D3(BJ)": {"bonds_to_the_centre": [{"ligand": "Cl", "count": 1, "distances_Å": {"Ti–Cl": 2.19}, "bond_order": 1.01, "relaxed_force_constant_N_per_m": 241, "ligand's_intrinsic_charge_e": -0.36}, {"ligand": "Cl", "count": 2, "distances_Å": {"Ti–Cl": 2.209}, "bond_order": 0.93, "relaxed_force_constant_N_per_m": 229, "ligand's_intrinsic_charge_e": -0.4}, {"ligand": "NEt2", "count": 1, "distances_Å": {"Ti–N": 1.82}, "bond_order": 1.22, "relaxed_force_constant_N_per_m": 397, "ligand's_intrinsic_charge_e": -0.07}], "angles_degrees": {"Cl–Ti–Cl": [111, 112], "Cl–Ti–N": [107, 108]}, "centre's_charge_e": {"intrinsic": 1.22, "Bader": 2.07}, "dipole_moment_D": 4.53, "highest_filled_level_eV": -7.56, "orbital_gap_eV": 4.82, "zero_point_energy_kJ_per_mol": 376.6, "entropy_at_298_K_J_per_mol_K": 488, "strongest_harmonic_infrared_bands_[cm⁻¹,km/mol]": [[404, 58], [469, 84], [488, 136], [511, 67], [3139, 66]], "atoms_Å": "Ti 0.000 0.000 0.000; Cl 0.101 1.144 1.865; Cl -1.415 -1.686 0.182; Cl -0.526 1.285 -1.719; C 3.320 -2.006 0.981; C 2.889 -0.644 0.463; N 1.658 -0.689 -0.303; C 1.661 -1.443 -1.551; C 2.588 -0.869 -2.604; H 3.561 -2.694 0.170; H 4.213 -1.898 1.598; H 2.533 -2.454 1.589; H 3.681 -0.207 -0.155; H 2.732 0.037 1.299; H 0.637 -1.453 -1.947; H 1.894 -2.492 -1.339; H 2.335 0.171 -2.811; H 3.632 -0.918 -2.291; H 2.494 -1.437 -3.531"}}, {"species": "TiHCl3", "name": "trichlorohydridotitanium", "formula": "HCl3Ti", "spin": "singlet", "starts_relaxed": {"by the learned potential": 16, "by DFT, until clearly higher": 3}, "in_PBE0-D3(BJ)": {"bonds_to_the_centre": [{"ligand": "H", "count": 1, "distances_Å": {"Ti–H": 1.659}, "bond_order": 0.88, "relaxed_force_constant_N_per_m": 193, "ligand's_intrinsic_charge_e": -0.21}, {"ligand": "Cl", "count": 3, "distances_Å": {"Ti–Cl": 2.163}, "bond_order": 1.07, "relaxed_force_constant_N_per_m": 265, "ligand's_intrinsic_charge_e": -0.32}], "angles_degrees": {"Cl–Ti–Cl": [115, 116], "Cl–Ti–H": [103]}, "centre's_charge_e": {"intrinsic": 1.16, "Bader": 1.99}, "dipole_moment_D": 0.17, "highest_filled_level_eV": -9.65, "orbital_gap_eV": 6.21, "zero_point_energy_kJ_per_mol": 27.7, "entropy_at_298_K_J_per_mol_K": 336, "strongest_harmonic_infrared_bands_[cm⁻¹,km/mol]": [[114, 4], [404, 9], [452, 59], [573, 292], [1842, 123]], "atoms_Å": "Ti 0.000 0.000 0.000; H 0.394 -1.609 0.091; Cl 0.156 0.405 -2.119; Cl 1.512 0.925 1.239; Cl -2.007 0.037 0.805"}}, {"species": "EtN=CHMe", "name": "N-ethylethanimine", "formula": "C4H9N", "smiles": "CC=NCC", "spin": "singlet"}], "run_times": ["search over shapes, conformers and spins, with the learned potential OrbMol-v2, 3 runs (5 to 19 atoms): 27 to 162 s each on 4 vCPUs (AMD EPYC).", "PBE0-D3(BJ) relaxations and vibrations, in the DFT code (19 atoms): 720 s on 8 vCPUs (AMD EPYC).", "single points in four functionals, with PBE0's charges and bond orders, in the DFT code, 2 runs (19 atoms): 185 to 221 s each on 8 vCPUs (AMD EPYC).", "PBE0-D3(BJ) relaxations and vibrations, in the DFT code, 2 runs (5 to 14 atoms): 23 to 128 s each on 4 vCPUs (AMD EPYC).", "single points in four functionals, with PBE0's charges and bond orders, in the DFT code, 2 runs (5 to 14 atoms): 40 to 47 s each on 4 vCPUs (AMD EPYC).", "CCSD(T) in a triple-zeta basis, and MP2 in a quadruple-zeta one, in the DFT code, 2 runs (19 atoms): 540 to 597 s each on 32 vCPUs (AMD EPYC).", "CCSD(T) in a triple-zeta basis, and MP2 in a quadruple-zeta one, in the DFT code (5 atoms): 16 s on 8 vCPUs (AMD EPYC).", "CCSD(T) in a triple-zeta basis, and MP2 in a quadruple-zeta one, in the DFT code (14 atoms): 19 s on 16 vCPUs (AMD EPYC).", "search for the saddle point, with the learned potential OrbMol-v2 (19 atoms): 383 s on 4 vCPUs (AMD EPYC).", "PBE0-D3(BJ) saddle search and vibrations, in the DFT code (19 atoms): 1,080 s on 8 vCPUs (AMD EPYC)."]}